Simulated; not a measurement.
{"formula": "Cs2EuMgSb2", "space_group": "P-4m2", "property": "band gap", "method": {"name": "HSE06, without phonons or spin–orbit coupling", "program": "our DFT code", "known_error": "In our tests on three rock-salt chalcogenides of divalent europium, HSE06's gap was 1 to 1.5 eV narrower than the measured one, and we have no test on its other compounds."}, "notes": ["Whether the gap is direct is judged in the zone of the magnetic cell, which is twice as large as the crystal's primitive cell and folds its bands.", "With divalent europium this gap depends on the code: VASP's is usually about 0.3 eV narrower than our DFT code's.", "HSE06 with spin–orbit coupling isn't set up here for magnets.", "Spin–orbit coupling, which is left out, may change this gap.", "The remaining notes are on the crystal's structure and ground state.", "r²SCAN can make the volume of a compound of divalent Eu 5% too small.", "r²SCAN puts europium's filled 4f states too high, so the real gap may be much wider than r²SCAN's.", "The ground state's two gaps alone don't show whether spin–orbit coupling has inverted the bands.", "r²SCAN+rVV10 can choose the wrong magnetic order, or give one to a crystal that really has none."], "values": {"band_gap_eV": 1.54, "gap_type": "indirect, but nearly direct", "least_direct_gap_eV": 1.56, "band_gap_with_spin_orbit_eV": null}, "structure": {"cell": {"a": 5.225, "c": 8.867}, "sites": [["Cs", "2g", 0, 0.5, 0.3622], ["Eu", "1a", 0, 0, 0], ["Mg", "1b", 0.5, 0.5, 0], ["Sb", "2g", 0, 0.5, 0.8088]], "relaxed_in": "r²SCAN+rVV10", "starting_structure": "a calculated one from the Open Quantum Materials Database"}, "ground_state": {"method": "r²SCAN+rVV10", "program": "our DFT code", "energy_above_hull_meV_per_atom": 10, "band_gap_eV": 0.29, "band_gap_with_spin_orbit_eV": 0.09, "magnetic_order": "antiferromagnetic"}, "run_times": {"this_property": ["Our DFT code, HSE06 single point with band energies (12 atoms, 3×3×3 k-mesh, bands at 6 k-points, spin-polarised): 1.7 min on 16 vCPUs (Intel Xeon)."]}}